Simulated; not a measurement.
{"formula": "Sb2OSe2", "space_group": "C2/m", "property": "Seebeck coefficient against doping and temperature", "of": {"carriers": "holes"}, "method": {"name": "Boltzmann equation at a constant relaxation time, on HSE06's bands with spin–orbit coupling, as our own script fitted them to its levels and r²SCAN's", "program": "The DFT code and BoltzTraP2 26.3.1", "known_error": "In our only tests with gaps over 1 eV in r²SCAN, on three oxides and TiCoSb, whose gaps reach 2.2 eV, it fell short of all 14 measured coefficients, typically by a third. Our checks add no k-points between the lines that a note describes, so a value can occasionally be off by several times what they show, above all where many bands cross near an edge, as in a supercell."}, "notes": ["Each mass is that of one parabolic band with as many holes and the same conductivity or Seebeck coefficient.", "The values without an axis are for grains of all orientations side by side. In so low a symmetry the axes are the conductivity's principal ones, which are found anew at each doping and temperature.", "While one sign of carrier conducts, the coefficient depends on how the relaxation time changes with energy, and not on its length. The second set of values has scattering in proportion to the density of states, which in doped crystals missed measurements by more, nearly always falling short, and sometimes had the wrong sign.", "Doping only moves the Fermi level in the static crystal's bands, which is crude at 10²¹ per cm³. Phonon drag and polarons are left out, and whether the crystal can be so doped or so heated isn't calculated.", "The remaining notes are on the crystal's structure and ground state.", "Without spin–orbit coupling, a narrow gap in r²SCAN+rVV10 of a compound of Sb, Te, Hg or Tl can be too wide as well as too narrow."], "caution": "Some of these results are doubtful; see the notes after them.", "structure": {"cell": {"a": 11.375, "b": 4.106, "c": 10.528, "beta": 103.53}, "sites": [["Sb", "4i", 0.1144, 0, 0.3786], ["Sb", "4i", 0.2009, 0, 0.8713], ["O", "4i", 0.2587, 0, 0.0677], ["Se", "4i", 0.3462, 0, 0.413], ["Se", "4i", 0.413, 0, 0.8119]], "relaxed_in": "r²SCAN+rVV10", "starting_structure": "a calculated one, made by putting other elements into a structure from the Materials Project or the Crystallography Open Database and relaxing it with the learned potential PET-OMat"}, "values": {"net_doping_per_cm3": [1e+18, 1e+19, 1e+20, 1e+21], "seebeck_coefficient_microvolt_per_K": {"300 K": [670, 472, 278, 104], "600 K": [747, 549, 351, 158], "900 K": [720, 586, 389, 192]}, "seebeck_coefficient_with_scattering_by_density_of_states_microvolt_per_K": {"300 K": [594, 397, 207, 55], "600 K": [702, 504, 308, 130], "900 K": [330, 560, 368, 183]}, "seebeck_coefficient_by_axis_microvolt_per_K": {"best conducting": {"300 K": [680, 482, 285, 102], "600 K": [745, 546, 348, 152], "900 K": [757, 575, 377, 177]}, "second": {"300 K": [654, 456, 263, 94], "600 K": [741, 542, 345, 156], "900 K": [784, 594, 396, 205]}, "third": {"300 K": [700, 503, 312, 153], "600 K": [785, 587, 389, 193], "900 K": [426, 608, 414, 214]}}, "conductivity_over_relaxation_time_1e18_per_ohm_m_s": {"300 K": [0.025, 0.25, 2.4, 18], "600 K": [0.016, 0.16, 1.6, 13], "900 K": [0.012, 0.12, 1.2, 11]}, "conductivity_over_relaxation_time_by_axis_1e18_per_ohm_m_s": {"best conducting": {"300 K": [0.038, 0.38, 3.7, 29], "600 K": [0.025, 0.25, 2.4, 21], "900 K": [0.018, 0.18, 1.8, 16]}, "second": {"300 K": [0.031, 0.31, 2.9, 20], "600 K": [0.018, 0.18, 1.8, 14], "900 K": [0.014, 0.14, 1.3, 12]}, "third": {"300 K": [0.0054, 0.054, 0.53, 5.0], "600 K": [0.0047, 0.047, 0.47, 4.5], "900 K": [0.0052, 0.041, 0.41, 3.9]}}, "undoped_seebeck_coefficient_microvolt_per_K": {"900 K": -579}, "undoped_seebeck_coefficient_with_scattering_by_density_of_states_microvolt_per_K": {"900 K": -820}, "undoped_seebeck_coefficient_by_axis_microvolt_per_K": {"best conducting": {"900 K": -800}, "second": {"900 K": 230}, "third": {"900 K": 835}}, "undoped_conductivity_over_relaxation_time_1e18_per_ohm_m_s": {"900 K": 0.0064}, "undoped_conductivity_over_relaxation_time_by_axis_1e18_per_ohm_m_s": {"best conducting": {"900 K": 0.016}, "second": {"900 K": 0.0018}, "third": {"900 K": 0.0014}}, "undoped_carriers_of_each_sign_per_cm3": {"900 K": 7.9e+16}, "fermi_level_below_the_valence_band_top_eV": {"300 K": [-0.14, -0.08, -0.01, 0.07], "600 K": [-0.34, -0.22, -0.1, 0.03], "900 K": [-0.56, -0.39, -0.21, -0.01]}, "conductivity_mass_in_electron_masses": {"300 K": [1.1, 1.1, 1.2, 1.5], "600 K": [1.8, 1.8, 1.8, 2.1], "900 K": [2.4, 2.4, 2.4, 2.7]}, "seebeck_mass_in_electron_masses": {"300 K": [3.9, 3.9, 4.0, 3.8], "600 K": [3.6, 3.6, 3.5, 3.3], "900 K": [3.2, 3.2, 3.2, 3.0]}, "highest_power_factor_over_relaxation_time_1e10_W_per_m_K2_s": {"300 K": 25, "600 K": 34, "900 K": 39}, "doping_at_that_power_factor_per_cm3": {"300 K": 4e+20, "600 K": 7e+20, "900 K": 1e+21}, "seebeck_coefficient_at_that_power_factor_microvolt_per_K": {"300 K": 169, "600 K": 186, "900 K": 192}, "gap_of_these_bands_eV": 1.35}, "ground_state": {"method": "r²SCAN+rVV10", "program": "dft", "energy_above_hull_meV_per_atom": 6, "magnetic_order": "none"}, "notes_on_the_results": {"notes": ["The bands are r²SCAN's, corrected by a fit to HSE06's own levels at 39 k-points. Near the edges the fit misses a point that is left out of it by about 4 meV, on average.", "The bands have a gap of 1.35 eV, against a gap of 1.05 eV in r²SCAN with spin–orbit coupling.", "Within 0.3 eV of their top, the valence bands have maxima at a point near k = (0.99, 0.14, 0) (2 valleys), at a point near k = (1, 0.27, −0.5) (2 valleys), at a point near k = (0.37, 0, 0.31) (2 valleys, 0.02 eV lower), at a point near k = (1, 0.06, 0) (2 valleys, 0.17 eV lower) and further off at other points. Here k is in the reciprocal axes of the conventional cell. Valleys with a barrier of under 15 meV between them count as one. Where two bands cross, the interpolation can make the crossing look like a valley.", "The sums count the calculated bands' states within 1.2 eV of the band edges, with BoltzTraP2's limit on the Fermi function's argument (fd._FD_XMAX) set to 60. For the second set, our script finds the mean squared velocity at each energy in bins of 0.005 meV, on up to eight randomly shifted k-meshes.", "BoltzTraP2 interpolated the bands from 1,522 k-points that symmetry leaves distinct, and misses further points near the edges by about 1 meV. The crystal's lattice planes lie up to 10.2 Å apart, so each k-point near a band edge was put on a line of 12 across the zone, at right angles to those planes. As a check, the sums were repeated with lines of half as many, and with a Fourier series that is smoother from one line to the next, each time with other random shifts. That changes the given tables of Seebeck coefficients and conductivities by 2% or less, with a coefficient's size taken as at least 86 μV/K and at most 500.", "The undoped crystal's own electrons and holes change the coefficient by 10 μV/K or more up to 10¹⁸ per cm³ at 900 K, and the second set's often at heavier doping and lower temperature too. Those values hang on the gap, and on giving electrons and holes the same relaxation time.", "The undoped values hang on the gap, and the coefficient above all on the assumption that electrons and holes have the same relaxation time. At 900 K they hold only for a perfect crystal, since a real one's defects can outnumber so few carriers. At 300 and 600 K so few carriers cross the gap that they aren't given.", "The highest power factor is sought among the dopings of 10¹⁷ to 10²¹ per cm³ that give the coefficient the carriers' own sign, and leave the Fermi level within 0.5 eV of the gap. At 900 K it is still rising at one of those limits."]}, "run_times": {"this_property": ["r²SCAN single point, 2 runs (10 atoms): 10 s (48 k-points) and 20 s (180 k-points) on 4 vCPUs (AMD EPYC).", "r²SCAN single point with band energies (10 atoms, 48 k-points, bands at 88 k-points): 10 s on 16 vCPUs (AMD EPYC).", "r²SCAN single point with band energies, 3 runs (10 atoms, 48 k-points): from 11 s (bands at 15 k-points) to 22 s (bands at 42 k-points) on 4 vCPUs (AMD EPYC), summing to 45 s.", "r²SCAN+SOC single point with band energies, 12 runs (10 atoms, 48 k-points): from 9 s (bands at 5 k-points) to 51 s (bands at 94 k-points) on 16 vCPUs, summing to 5.7 min.", "Gaussian-process model of a hybrid's correction to the bands, 3 runs: 4 to 5 s each on 4 vCPUs (AMD EPYC), summing to 13 s.", "HSE06+SOC single point with band energies, 3 runs (10 atoms, 25 k-points, light settings): from 88 s (bands at 12 k-points) to 2.1 min (bands at 9 k-points) on 16 vCPUs, summing to 5.5 min.", "r²SCAN+SOC single point with band energies, 8 runs (10 atoms, 48 k-points): from 29 s (bands at 97 k-points) to 54 s (bands at 98 k-points) on 16 vCPUs (Intel Xeon), summing to 4.9 min.", "BoltzTraP2, band interpolation and Boltzmann transport, 3 runs (10 atoms, 9 bands): from 42 s to 89 s (both of those: 1,522 irreducible k-points) on 4 vCPUs (AMD EPYC), summing to 3.4 min.", "BoltzTraP2, band interpolation and search for valleys (10 atoms, 9 bands, 747 irreducible k-points): 32 s on 4 vCPUs (AMD EPYC).", "Together these used 4.7 vCPU-hours."]}}